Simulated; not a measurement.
{"formula": "SrMgPd", "space_group": "P-62m", "property": "plasma frequency and Fermi velocity", "method": {"name": "r²SCAN", "program": "The DFT code and BoltzTraP2 26.3.1", "known_error": "In our tests on 28 metals, its plasma frequencies missed the measured ones by 13% in the median and were mostly too high, most of all in the magnets Fe and FeSn, at 1.7 and 2.6 times the measured."}, "notes": ["BoltzTraP2 interpolated the bands from 209 irreducible k-points. The sums over the Fermi surface are at 300 K, without spin–orbit coupling. The plasma frequency is Drude's, unscreened. All electrons are taken to have one mean free path λ, which isn't calculated. Correlations that make electrons heavier are left out."], "caution": "The crystal's structure or ground state is in some doubt; see the notes after the results.", "values": {"plasma_frequency_eV": 3.89, "rms_fermi_velocity_1e5_m_per_s": 6.52, "resistivity_times_mean_free_path_1e-16_ohm_m2": 22.3, "lowest_plasma_frequency_eV": 3.83, "highest_plasma_frequency_eV": 3.99, "resistivity_times_mean_free_path_along_best_axis_1e-16_ohm_m2": 20.9, "resistivity_times_mean_free_path_along_worst_axis_1e-16_ohm_m2": 23.0}, "structure": {"cell": {"a": 7.702, "c": 4.369}, "sites": [["Sr", "3f", 0.4166, 0, 0], ["Mg", "3g", 0.7644, 0, 0.5], ["Pd", "1a", 0, 0, 0], ["Pd", "2d", "1/3", "2/3", 0.5]], "relaxed_in": "r²SCAN", "starting_structure": "a calculated one from the Open Quantum Materials Database"}, "ground_state": {"method": "r²SCAN", "program": "dft", "energy_above_hull_meV_per_atom": 19, "magnetic_order": "none"}, "notes_on_the_results": {"notes": ["The plasma frequency is 3.83 eV in the ab plane and 3.99 along c, with a root mean square of 3.89. On their own k-mesh, these sums have 0.34 states per eV and atom at the Fermi level.", "The resistivity times λ is 23.0 × 10⁻¹⁶ Ω m² in the ab plane and 20.9 along c, with a harmonic mean of 22.3.", "The remaining notes are on the crystal's structure and ground state.", "The crystal lies 19 meV per atom above another structure of this formula, one built by analogy with a form of SrMgPt, in space group Pnma."]}, "run_times": {"this_property": ["r²SCAN single point with band energies (9 atoms, 225 k-points, bands at 42 k-points): 29 s on 4 vCPUs (Intel Xeon).", "r²SCAN single point with band energies, 4 runs (9 atoms, 225 k-points): from 8 s (bands at 96 k-points) to 33 s (bands at 320 k-points) on 16 vCPUs, summing to 64 s.", "BoltzTraP2, band interpolation and Boltzmann transport, 3 runs (9 atoms, 5 bands): from 7 s (209 irreducible k-points) to 8 s (96 irreducible k-points) on 4 vCPUs (AMD EPYC), summing to 23 s.", "Together these used 21 vCPU-minutes."]}}